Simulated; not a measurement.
{"formula": "C18H12CuKN2O2", "space_group": "P-1", "property": "surface energy and band edges", "of": {"face": "(0 0 1)", "termination": "H (out of CH), with H at 0.49 Å, H (out of CH) at 0.70 Å, C at 0.84 Å, C at 1.22 Å, C at 1.33 Å, C (out of CH) at 1.59 Å, 2 H at 1.98 Å, C at 2.15 Å, C (out of CH) at 2.32 Å and CH at 2.66 Å beneath it as cut"}, "method": {"name": "r²SCAN+rVV10 on a slab, with HSE06 for the band edges that are marked so", "program": "dft", "known_error": "In our tests on ten faces, ionisation energies were on average 0.4 eV off in HSE06 and 0.8 in r²SCAN, and up to 1.1 and 1.7 too low (MgO), and seven faces' affinities 0.3 and 0.4 eV off on average, and up to 0.9 and 1.2; the surface energy is untested."}, "notes": ["Layers, chains or molecules can stay where the learned potential left them, with forces under the limit, so the outer atoms' moves are unsure.", "The cut isn't flat, but goes round some atoms.", "The cut breaks no bond between nearest neighbours.", "The slab is bare and stoichiometric. A learned potential (PET-OMat) chose its cut and starting positions, from which r²SCAN+rVV10 relaxed it, with its middle held. A reconstruction may have been missed.", "The remaining notes are on the crystal's structure and ground state.", "r²SCAN binds monovalent Cu in oxides too weakly against divalent Cu and the metal, by about 0.1 eV for each Cu atom in our test against measurement. So it makes Cu₂O unstable against CuO and Cu, though the real one is stable.", "r²SCAN+rVV10 puts Cu's and Ag's filled d levels too high, so such a compound's gap is typically 0.6 to 1.1 eV too narrow, and can close."], "structure": {"cell": {"a": 7.269, "b": 10.277, "c": 10.845, "alpha": 72.31, "beta": 71.39, "gamma": 80.5}, "sites": [["K", "2i", 0.2396, 0.0781, 0.4853], ["Cu", "2i", 0.3267, 0.8218, 0.3399], ["C", "2i", 0.0066, 0.4455, 0.7635], ["C", "2i", 0.0423, 0.309, 0.266], ["C", "2i", 0.08, 0.4433, 0.1878], ["C", "2i", 0.0841, 0.7184, 0.603], ["C", "2i", 0.1357, 0.4671, 0.6315], ["C", "2i", 0.1723, 0.603, 0.5508], ["C", "2i", 0.1848, 0.9974, 0.1186], ["C", "2i", 0.1839, 0.1114, 0.0081], ["C", "2i", 0.2372, 0.3593, 0.5756], ["C", "2i", 0.297, 0.7354, 0.8984], ["C", "2i", 0.3047, 0.8523, 0.789], ["C", "2i", 0.3172, 0.207, 0.9698], ["C", "2i", 0.36, 0.3895, 0.4463], ["C", "2i", 0.3831, 0.5264, 0.3721], ["C", "2i", 0.415, 0.7129, 0.9815], ["C", "2i", 0.4416, 0.0717, 0.1556], ["C", "2i", 0.4325, 0.9531, 0.7591], ["C", "2i", 0.4501, 0.1908, 0.0452], ["O", "2i", 0.1227, 0.8418, 0.5277], ["O", "2i", 0.4491, 0.0623, 0.6574], ["N", "2i", 0.2949, 0.6311, 0.4221], ["N", "2i", 0.3111, 0.9762, 0.1896], ["H", "2i", -0.0247, 0.342, 0.8238], ["H", "2i", 0.0819, 0.9201, 0.1507], ["H", "2i", 0.0763, 0.123, 0.9552], ["H", "2i", 0.1077, 0.2235, 0.224], ["H", "2i", 0.1798, 0.4583, 0.0867], ["H", "2i", 0.194, 0.6615, 0.9166], ["H", "2i", 0.21, 0.8643, 0.726], ["H", "2i", 0.2243, 0.2544, 0.6382], ["H", "2i", 0.3179, 0.2961, 0.8846], ["H", "2i", 0.4075, 0.6219, 0.0655], ["H", "2i", 0.4472, 0.3109, 0.4002], ["H", "2i", 0.4797, 0.5512, 0.2702]], "relaxed_in": "r²SCAN+rVV10", "starting_structure": "a measured one from the Crystallography Open Database", "slab": {"atoms": 216, "thickness_A": 29.7, "surface_cell": {"a": 7.27, "b": 10.28, "gamma": 80.5}}}, "values": {"surface_energy_J_per_m2": 0.12, "ionisation_energy_eV": 3.86, "electron_affinity_eV": 2.46, "ionisation_energy_hse06_eV": 4.4, "electron_affinity_hse06_eV": 2.11, "gap_at_face_eV": 1.4, "tensile_surface_stress_averaged_over_directions_N_per_m": 0.1, "outer_atoms_move_out_from_slab_middle_A": {"H": 0.15}}, "ground_state": {"method": "r²SCAN+rVV10", "program": "dft", "energy_above_hull_meV_per_atom": 196, "magnetic_order": "none"}, "notes_on_the_results": {"notes": ["The remaining notes are on the crystal's structure and ground state.", "Its volume ends 6% smaller than in the measured structure from which it began. The calculation leaves out thermal and zero-point expansion."]}, "run_times": {"this_property": ["The learned potential PET-OMat, first guess at the structure, which DFT may not use (72 atoms): 52 s on 4 vCPUs (AMD EPYC).", "The learned potential PET-OMat, screening and relaxations of candidate slabs, 6 runs: from 10 s (at most 128 atoms) to 18 min (at most 200 atoms, 9 faces) on 16 vCPUs (AMD EPYC), summing to 33 min.", "r²SCAN+rVV10 relaxation in a fixed cell, 6 runs (6 k-points, cell with vacuum): from 94 s (144 atoms, 8 steps) to 6.8 min (216 atoms, 13 steps) on 16 vCPUs, summing to 21 min.", "r²SCAN+rVV10 single point, 12 runs: from 11 s (72 atoms, 18 k-points) to 2.4 min (216 atoms, 6 k-points, cell with vacuum) on 16 vCPUs, summing to 12 min.", "r²SCAN+rVV10 single point with band energies, 5 runs: from 14 s (72 atoms, 12 k-points, bands at 1 k-point) to 3.9 min (216 atoms, 6 k-points, bands at 17 k-points, cell with vacuum) on 16 vCPUs, summing to 12 min.", "HSE06 single point with band energies (72 atoms, 12 k-points, bands at 1 k-point): 60 s on 32 vCPUs (Intel Xeon).", "HSE06 single point, 3 runs (144 atoms, cell with vacuum): from 63 s (2 k-points) to 5.5 min (4 k-points) on 16 vCPUs, summing to 10 min.", "Together these used 24 vCPU-hours.", "These runs were for 3 cuts of its faces together."]}}